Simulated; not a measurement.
{"formula": "ScMn3Si2", "space_group": "P6/mmm", "property": "electric field gradients and quadrupole couplings", "method": {"name": "r²SCAN", "program": "dft", "known_error": "In our tests on 74 crystals, none a known magnet or with a U, 83 quadrupole couplings lay typically 10% from the measured ones, but small ones can be far off, and in four salts with nearly degenerate d orbitals Fe's Mössbauer splittings were mostly 1.6 to 3 times too large."}, "notes": ["The gradients are for atoms at rest. Vzz is the tensor's principal value of largest size. A coupling is the size of eQVzz/h, for the isotope's tabulated quadrupole moment Q (Stone, IAEA, INDC(NDS)-0833, 2021).", "The gradients are those of the magnetic state, whose order, uneven filling of the orbitals or slight distortion can give a site a gradient or an asymmetry that the structure's symmetry forbids. Where it makes a site's atoms differ, the largest is given. An NQR line leaves out the hyperfine field of that order, which would split it.", "The remaining notes are on the crystal's structure and ground state.", "r²SCAN can give a metal moments that are too large, or that the real one lacks, and can choose the wrong order."], "caution": "Some of these results are doubtful; see the notes after them.", "values": {"sites": {"Sc": {"Vzz_1e21_V_per_m2": -0.25, "asymmetry": 0.59, "Vzz_axis": "along c", "isotope": "45Sc", "quadrupole_coupling_size_MHz": 1.35, "highest_NQR_line_MHz": 0.279}, "Mn": {"Vzz_1e21_V_per_m2": -4.37, "asymmetry": 0.71, "isotope": "55Mn", "quadrupole_coupling_size_MHz": 34.9, "highest_NQR_line_MHz": 9.67}, "Si": {"Vzz_1e21_V_per_m2": -4.79, "asymmetry": 0.17}}}, "structure": {"cell": {"a": 5.167, "c": 3.818}, "sites": [["Sc", "1a", 0, 0, 0], ["Mn", "3g", 0.5, 0, 0.5], ["Si", "2c", "1/3", "2/3", 0]], "relaxed_in": "r²SCAN", "starting_structure": "a calculated one from the Alexandria database"}, "ground_state": {"method": "r²SCAN", "program": "dft", "energy_above_hull_meV_per_atom": 89, "magnetic_order": "antiferromagnetic"}, "notes_on_the_results": {"notes": ["At Mn and Si, a coarser mesh of k-points may change the gradient by up to a quarter, or by 0.04 × 10²¹ V/m² where it is small.", "The remaining notes are on the crystal's structure and ground state.", "A non-collinear magnetic order, of which none was calculated, is likely to be lower.", "In its magnetic order, a distortion strains the crystal by up to 0.8% and shifts atoms by up to 0.08 Å, which is averaged out in the structure that is given."]}, "run_times": {"this_property": ["r²SCAN single point with electric field gradients, 2 runs (12 atoms, spin-polarised): 33 s (504 k-points) and 40 s (1,080 k-points) on 16 vCPUs (AMD EPYC)."]}}